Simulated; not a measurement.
{"formula": "SrGeRuO5", "space_group": "C2/c", "property": "electronic permittivity and Born charges", "method": {"name": "HSE06 perturbation theory, with the ions held, on the structure from r²SCAN, in its magnetic order", "program": "dft", "known_error": "In our tests of HSE06 on 15 magnetic insulators, beside four in which it gave no value or didn't finish, the electronic permittivity was typically 6% from the measured one, and no crystal's mean error was much over 10%, except in two compounds of Eu, whose values were 20 and 51% too high, but no tested crystal had a moment on a 4d or 5d metal."}, "notes": ["The indices and the reflectance, at normal incidence, hold well below the gap and above the vibrations, and the polarisability is by Clausius and Mossotti's relation. A single permittivity is a mean over directions, and the single index and the reflectance follow from the mean electronic permittivity. The principal indices are listed lowest first, and the birefringence is their spread.", "Tensors have x along a and y in the plane of a and b, and a Born tensor is that of the atom at its site's listed position, with a row for each direction of the field. An element's sites are numbered in the structure's order.", "The structure's stability wasn't tested in HSE06.", "The remaining notes are on the crystal's structure and ground state.", "r²SCAN can choose the wrong magnetic order, or give one to a crystal that really has none."], "caution": "Some of these results are doubtful; see the notes after them.", "values": {"electronic_permittivity": 5.52, "refractive_index": 2.35, "principal_refractive_indices": [2.023, 2.044, 2.881], "birefringence": 0.858, "reflectance_below_the_gap": 0.162, "electronic_polarisability_Å3_per_formula_unit": 14.7, "electronic_permittivity_tensor": [[4.7, 0, -1.48], [0, 4.18, 0], [-1.48, 0, 7.69]], "born_charges_e": [{"site": "Sr", "mean": 2.57, "tensor": [[2.71, 0, 0.18], [0, 2.67, 0], [0.21, 0, 2.31]]}, {"site": "Ge", "mean": 3.68, "tensor": [[3.27, 0, 0.98], [0, 4.17, 0], [-0.28, 0, 3.61]]}, {"site": "Ru", "mean": 5.92, "tensor": [[4.69, -0.23, -2.6], [0.4, 3.98, 0.17], [-1.99, 1.77, 9.09]]}, {"site": "O1", "mean": -3.64, "tensor": [[-2.11, 0, 2.85], [0, -1.44, 0], [2.92, 0, -7.36]]}, {"site": "O2", "mean": -2.09, "tensor": [[-1.62, 0.15, 0.15], [0.17, -2.72, -0.66], [0.23, -0.68, -1.93]]}, {"site": "O3", "mean": -2.18, "tensor": [[-2.67, -0.82, -0.86], [-0.72, -1.97, -0.43], [-0.66, -0.5, -1.9]]}]}, "structure": {"cell": {"a": 6.83, "b": 9.164, "c": 7.175, "beta": 113.78}, "sites": [["Sr", "4e", 0, 0.3362, 0.25], ["Ge", "4e", 0, 0.6902, 0.25], ["Ru", "4a", 0, 0, 0], ["O", "4e", 0, 0.0543, 0.25], ["O", "8f", 0.1064, 0.2061, 0.6067], ["O", "8f", 0.1878, 0.4298, 0.9231]], "relaxed_in": "r²SCAN", "starting_structure": "a calculated one from the Alexandria database"}, "ground_state": {"method": "r²SCAN", "program": "dft", "energy_above_hull_meV_per_atom": 18, "magnetic_order": "antiferromagnetic"}, "notes_on_the_results": {"notes": ["Where the gap without exact exchange is narrow or closed, as it is here, HSE06's electronic permittivity can be far off.", "The remaining notes are on the crystal's structure and ground state.", "Without a U, the gap in r²SCAN of a compound with moments on an open d shell can be several times too narrow.", "The ground state leaves out spin–orbit coupling, which is strong on Ru, and can change or remove the moments, and with them the order and any gap."]}, "run_times": {"this_property": ["HSE06 single point (32 atoms, 24 k-points, spin-polarised): 1.9 min on 16 vCPUs (Intel Xeon).", "HSE06 DFPT permittivity and Born charges with their ground state (32 atoms, 24 k-points, further k-points of its own for the field's response, spin-polarised): 31 min on 32 vCPUs (AMD EPYC).", "Together these used 17 vCPU-hours."]}}